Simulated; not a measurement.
{"formula": "InGeTe3", "space_group": "P2_1/m", "property": "relaxed structure and formation energy", "method": {"name": "r²SCAN+rVV10", "program": "dft", "known_error": "On compounds with a large volume per atom in our tests, it missed measured formation enthalpies by 0.06 eV per atom and volumes by 1.7% on average. Its competing phases and elements may have used any of our builds. Put on one zero, their energies agreed within 0.13 meV per atom in nine of ten, but about one magnetic run in fifty ended in another state."}, "notes": ["The values with spin–orbit coupling rest on a further run, with no atom moved. All the others leave it out.", "The hull is built from a list of measured and predicted phases of these elements, in the same method. Most of those were relaxed by a learned potential and then loosely by DFT, which in a few left the potential's cell as it was.", "The states at the Fermi level are averaged over about 0.1 eV.", "A label such as Te1 counts that element's sites, in the structure's order.", "The formation energy is relative to fcc In, diamond Ge and trigonal Te."], "caution": "Some of these results are doubtful; see the notes after them.", "values": {"formation_energy_eV_per_atom": -0.156, "energy_above_hull_meV_per_atom": 109, "cohesive_energy_eV_per_atom": 3.0, "band_gap_eV": 0.0, "states_at_fermi_level_per_eV_per_atom": 0.3, "unenhanced_sommerfeld_coefficient_mJ_per_K2_per_mol_of_atoms": 0.7, "density_g_per_cm3": 6.13, "volume_Å3_per_atom": 30.88, "magnetic_order": "none", "formation_energy_with_spin_orbit_eV_per_atom": -0.157, "band_gap_with_spin_orbit_eV": 0.0, "states_at_fermi_level_with_spin_orbit_per_eV_per_atom": 0.28, "dimensions_of_bonding": 3, "is_polar": false, "nearest_neighbours_Å": {"In–Te": 2.75, "Ge–Te": 2.8}, "neighbours": {"In": "4 Te (1 at 2.75, 2 at 2.83 and 1 at 2.91 Å) [InTe₄ tetrahedron, angles 98 to 122°]", "Ge": "6 Te at 2.80 to 2.95 Å [GeTe₆ octahedron, angles 79 to 97°]", "Te1": "4 Ge (1 at 2.80, 2 at 2.87 and 1 at 2.93 Å)", "Te2": "3 In (2 at 2.83 and 1 at 2.91 Å)", "Te3": "1 In at 2.75 Å and 2 Ge at 2.95 Å"}, "shortest_distances_of_other_pairs_Å": {"Ge–Ge": 3.74, "In–In": 3.76}, "lowest_mixture_of_other_formulas": [{"formula": "GeTe", "space_group": "R-3m", "share_of_atoms": 0.4, "formation_energy_eV_per_atom": -0.069, "structure_is_from": "Alexandria"}, {"formula": "In2Te5", "space_group": "I4/m", "share_of_atoms": 0.35, "formation_energy_eV_per_atom": -0.309, "structure_is_by_analogy": true}, {"formula": "In2Te3", "space_group": "Cc", "share_of_atoms": 0.25, "formation_energy_eV_per_atom": -0.42, "structure_is_from": "our own calculations"}], "energy_above_that_mixture_meV_per_atom": 84}, "structure": {"cell": {"a": 5.653, "b": 4.275, "c": 12.799, "beta": 93.37}, "sites": [["In", "2e", 0.0258, 0.25, 0.3803], ["Ge", "2e", 0.7533, 0.25, 0.9431], ["Te", "2e", 0.2368, 0.25, 0.907], ["Te", "2e", 0.2875, 0.25, 0.5827], ["Te", "2e", 0.3155, 0.25, 0.2147]], "relaxed_in": "r²SCAN+rVV10", "before_relaxation": {"source": "a calculated one from the Alexandria database", "space_group": "P2_1/m", "cell": {"a": 5.721, "b": 4.331, "c": 13.018, "beta": 92.43}, "sites": [["In", "2e", 0.0311, 0.25, 0.3814], ["Ge", "2e", 0.7571, 0.25, 0.9427], ["Te", "2e", 0.2403, 0.25, 0.9071], ["Te", "2e", 0.2845, 0.25, 0.5822], ["Te", "2e", 0.3178, 0.25, 0.2129]]}}, "notes_on_the_results": {"notes": ["DFT reaches this structure both by itself and after a learned potential has taken the relaxation's first steps. No distortion of lower symmetry was looked for, except any that an order of spins or orbitals brings, so the crystal may be unstable against one.", "In a separate calculation of its elastic constants at 0 K, a strain lowered the structure's energy, so it came out mechanically unstable. These values are for it undistorted.", "Through its 4 Te, In shares edges with 2 In, and corners with 2 In (In–Te–In 98°) and 2 Ge. Through its 6 Te, Ge shares edges with 6 Ge, and corners with 2 In and 2 Ge (Ge–Te–Ge 161°).", "The crystal lies 109 meV per atom above another structure of this formula, one built by analogy with a form of InSiTe₃, in space group P-31m. That structure has a formation energy of −0.266 eV per atom and 31.9 Å³ per atom, and is listed with 10 atoms in its primitive cell. On its own mesh of k-points, that structure's gap is 0.7 eV in r²SCAN+rVV10 (a full calculation, which looks between those k-points, may find it up to 1 eV narrower, or closed).", "No lower state came from starting with parallel or opposed spins.", "Its electrons could fill whole bands, but these overlap the next by at least 1.16 eV."]}, "run_times": {"relaxation_and_ground_state": ["The learned potential PET-MAD, first guess at the structure, which DFT may not use (10 atoms): 11 s on 4 vCPUs (AMD EPYC).", "r²SCAN+rVV10 single point, 4 runs (10 atoms): from 15 s (120 k-points, light settings) to 26 s (30 k-points, spin-polarised) on 4 vCPUs (AMD EPYC), summing to 82 s.", "r²SCAN+rVV10 single point, 9 runs: from 10 s (10 atoms, 120 k-points, spin-polarised, light settings) to 23 s (20 atoms, 60 k-points, spin-polarised, light settings) on 16 vCPUs (AMD EPYC), summing to 2.4 min.", "r²SCAN+rVV10 relaxation, 3 runs (10 atoms): from 10 s (50 k-points, 5 steps) to 17 s (120 k-points, 6 steps) on 16 vCPUs (AMD EPYC), summing to 44 s.", "r²SCAN+rVV10 single point with band energies (10 atoms, 144 k-points, bands at 226 k-points): 24 s on 16 vCPUs (AMD EPYC).", "r²SCAN+rVV10 single point with density of states (10 atoms, 70 k-points, 560-point k-mesh for the density of states): 13 s on 16 vCPUs (AMD EPYC).", "r²SCAN+rVV10+SOC single point with density of states (10 atoms, 70 k-points, 560-point k-mesh for the density of states): 69 s on 16 vCPUs (AMD EPYC).", "Together these used 84 vCPU-minutes."]}}